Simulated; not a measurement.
{"formula": "SrSb2O4", "space_group": "C2/m", "property": "Seebeck coefficient against doping and temperature", "of": {"carriers": "electrons"}, "method": {"name": "Boltzmann equation at a constant relaxation time, on HSE06's bands with spin–orbit coupling, as our own script fitted them to its levels and r²SCAN's", "program": "The DFT code and BoltzTraP2 26.3.1", "known_error": "In our only tests with gaps over 1 eV in r²SCAN, on three oxides and TiCoSb, whose gaps reach 2.2 eV, it fell short of all 14 measured coefficients, typically by a third. Our checks add no k-points between the lines that a note describes, so a value can occasionally be off by several times what they show, above all where many bands cross near an edge, as in a supercell."}, "notes": ["Each mass is that of one parabolic band with as many electrons and the same conductivity or Seebeck coefficient.", "While one sign of carrier conducts, the coefficient depends on how the relaxation time changes with energy, and not on its length. The second set of values has scattering in proportion to the density of states, which in doped crystals missed measurements by more, nearly always falling short, and sometimes had the wrong sign.", "Doping only moves the Fermi level in the static crystal's bands, which is crude at 10²¹ per cm³. Phonon drag and polarons are left out, and whether the crystal can be so doped or so heated isn't calculated.", "The remaining notes are on the crystal's structure and ground state.", "The gap in r²SCAN+rVV10 is typically 20 to 30% too narrow, by our tests."], "caution": "Some of these results are doubtful; see the notes after them.", "structure": {"cell": {"a": 19.33, "b": 4.161, "c": 6.302, "beta": 97.08}, "sites": [["Sr", "4i", 0.2437, 0, 0.2526], ["Sb", "4i", 0.0947, 0, 0.8582], ["Sb", "4i", 0.413, 0, 0.7183], ["O", "4i", 0.0986, 0, 0.1835], ["O", "4i", 0.1937, 0, 0.8608], ["O", "4i", 0.3163, 0, 0.605], ["O", "4i", 0.4044, 0, 0.0376]], "relaxed_in": "r²SCAN+rVV10", "starting_structure": "a guess, made by putting other elements into another crystal's structure, and relaxing or resizing it with learned potentials"}, "values": {"net_doping_per_cm3": [1e+18, 1e+19, 1e+20, 1e+21], "seebeck_coefficient_microvolt_per_K": {"300 K": [-567, -370, -187, -81], "600 K": [-694, -496, -304, -148], "900 K": [-766, -568, -372, -194]}, "seebeck_coefficient_with_scattering_by_density_of_states_microvolt_per_K": {"300 K": [-506, -309, -123, 1], "600 K": [-606, -408, -215, -65], "900 K": [-683, -485, -290, -131]}, "seebeck_coefficient_by_axis_microvolt_per_K": {"best conducting": {"300 K": [-591, -394, -208, -96], "600 K": [-719, -521, -328, -165], "900 K": [-786, -588, -391, -207]}, "second": {"300 K": [-548, -351, -168, -56], "600 K": [-663, -465, -273, -115], "900 K": [-734, -536, -340, -166]}, "third": {"300 K": [-529, -331, -138, -28], "600 K": [-624, -426, -232, -76], "900 K": [-687, -489, -293, -117]}}, "conductivity_over_relaxation_time_1e18_per_ohm_m_s": {"300 K": [0.027, 0.27, 2.5, 16], "600 K": [0.018, 0.18, 1.8, 14], "900 K": [0.015, 0.15, 1.4, 13]}, "conductivity_over_relaxation_time_by_axis_1e18_per_ohm_m_s": {"best conducting": {"300 K": [0.039, 0.39, 3.8, 29], "600 K": [0.032, 0.32, 3.2, 28], "900 K": [0.028, 0.28, 2.8, 26]}, "second": {"300 K": [0.038, 0.38, 3.2, 16], "600 K": [0.021, 0.21, 2.0, 13], "900 K": [0.014, 0.14, 1.4, 11]}, "third": {"300 K": [0.0049, 0.048, 0.39, 1.1], "600 K": [0.0021, 0.021, 0.19, 0.91], "900 K": [0.0012, 0.012, 0.11, 0.71]}}, "fermi_level_above_the_conduction_band_bottom_eV": {"300 K": [-0.11, -0.05, 0.02, 0.13], "600 K": [-0.29, -0.17, -0.05, 0.1], "900 K": [-0.5, -0.32, -0.14, 0.06]}, "conductivity_mass_in_electron_masses": {"300 K": [1.0, 1.0, 1.1, 1.8], "600 K": [1.5, 1.5, 1.6, 2.0], "900 K": [1.9, 1.9, 2.0, 2.2]}, "seebeck_mass_in_electron_masses": {"300 K": [1.8, 1.8, 1.8, 2.8], "600 K": [2.4, 2.4, 2.4, 3.0], "900 K": [2.8, 2.8, 2.8, 3.0]}, "highest_power_factor_over_relaxation_time_1e10_W_per_m_K2_s": {"300 K": 10, "600 K": 30, "900 K": 48}, "doping_at_that_power_factor_per_cm3": {"300 K": 1e+21, "600 K": 1e+21, "900 K": 1e+21}, "seebeck_coefficient_at_that_power_factor_microvolt_per_K": {"300 K": -81, "600 K": -148, "900 K": -194}, "with_a_coefficient_of_at_least_100_microvolt_per_K": {"highest_power_factor_over_relaxation_time_1e10_W_per_m_K2_s": {"300 K": 9.7}, "doping_at_that_power_factor_per_cm3": {"300 K": 5e+20}, "seebeck_coefficient_at_that_power_factor_microvolt_per_K": {"300 K": -101}}, "gap_of_these_bands_eV": 3.94}, "ground_state": {"method": "r²SCAN+rVV10", "program": "dft", "energy_above_hull_meV_per_atom": 6, "magnetic_order": "none"}, "notes_on_the_results": {"notes": ["The bands are r²SCAN's, corrected by a fit to HSE06's own levels at 36 k-points. Near the edges the fit misses a point that is left out of it by about 6 meV, on average.", "The bands have a gap of 3.94 eV, against a gap of 3.32 eV in r²SCAN with spin–orbit coupling.", "Within 0.3 eV of their bottom, the conduction bands have minima at a point near k = (0.09, 0.43, −0.5) (2 valleys), at the zone-boundary point k = (0.5, 0.5, −0.5) (one valley, 0.09 eV higher), at the zone-boundary point k = (0, 0, 0.5) (one valley, 0.11 eV higher) and at the zone-boundary point k = (1, 0, −0.5) (one valley, 0.20 eV higher). Here k is in the reciprocal axes of the conventional cell. Valleys with a barrier of under 15 meV between them count as one. Where two bands cross, the interpolation can make the crossing look like a valley.", "The sums count the calculated bands' states within 1.2 eV of the band edges, with BoltzTraP2's limit on the Fermi function's argument (fd._FD_XMAX) set to 60. For the second set, our script finds the mean squared velocity at each energy in bins of 0.005 meV, on up to eight randomly shifted k-meshes.", "BoltzTraP2 interpolated the bands from 547 k-points that symmetry leaves distinct, and misses further points near the edges by about 2 meV. The crystal's lattice planes lie up to 9.6 Å apart, so each k-point near a band edge was put on a line of 12 across the zone, at right angles to those planes. As a check, the sums were repeated with lines of half as many, and with a Fourier series that is smoother from one line to the next, each time with other random shifts. That changes the given tables of Seebeck coefficients and conductivities by 2% or less, with a coefficient's size taken as at least 86 μV/K and at most 500.", "The values without an axis are for grains of all orientations side by side. In so low a symmetry the axes are the conductivity's principal ones, which are found anew at each doping and temperature. It can conduct under 5% as well along the third as it does at best, so the coefficient there is of little use.", "The highest power factor is sought among the dopings of 10¹⁷ to 10²¹ per cm³ that give the coefficient the carriers' own sign, and leave the Fermi level within 0.5 eV of the gap. At 300, 600 and 900 K it is still rising at one of those limits. At 300 K its coefficient is under 100 μV/K in size, so the carriers' own conduction of heat would leave a poor thermoelectric.", "The remaining notes are on the crystal's structure and ground state.", "Learned potentials relaxed some other structures of this formula and put them higher, and DFT didn't calculate them, so one may still be lower."]}, "run_times": {"this_property": ["r²SCAN single point, 2 runs (14 atoms): 7 s (36 k-points) and 22 s (162 k-points) on 4 vCPUs (AMD EPYC).", "r²SCAN single point with band energies (14 atoms, 36 k-points, bands at 90 k-points): 9 s on 16 vCPUs (AMD EPYC).", "r²SCAN single point with band energies, 2 runs (14 atoms, 36 k-points): 13 s (bands at 32 k-points) and 14 s (bands at 41 k-points) on 4 vCPUs (AMD EPYC).", "r²SCAN+SOC single point with band energies, 5 runs (14 atoms, 36 k-points): from 8 s (bands at 4 k-points) to 29 s (bands at 107 k-points) on 16 vCPUs (AMD EPYC), summing to 93 s.", "Gaussian-process model of a hybrid's correction to the bands, 3 runs: 1 to 2 s each on 4 vCPUs (AMD EPYC), summing to 4 s.", "HSE06+SOC single point with band energies, 2 runs (14 atoms, 15 k-points, light settings): 49 s (bands at 12 k-points) and 1.8 min (bands at 18 k-points) on 16 vCPUs (AMD EPYC).", "r²SCAN+SOC single point with band energies, 4 runs (14 atoms, 36 k-points, bands at 88 k-points): 61 to 78 s each on 16 vCPUs (Intel Xeon), summing to 4.7 min.", "BoltzTraP2, band interpolation and Boltzmann transport, 3 runs (14 atoms, 8 bands): from 17 s to 19 s (both of those: 547 irreducible k-points) on 4 vCPUs (AMD EPYC), summing to 53 s.", "BoltzTraP2, band interpolation and search for valleys (14 atoms, 8 bands, 201 irreducible k-points): 2 s on 4 vCPUs (AMD EPYC).", "Together these used 2.5 vCPU-hours."]}}